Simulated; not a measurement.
{"formula": "Ta6Fe7", "space_group": "R-3m", "property": "surface energy and work function", "of": {"face": "(1 0 -1 1)", "terminations": ["half a plane of Ta, with 2 Fe at 0.31 Å beneath it as cut", "half a plane of Ta, with Ta at 0.75 Å and Fe at 1.01 Å beneath it as cut"]}, "method": {"name": "r²SCAN on a slab", "program": "dft", "known_error": "In our r²SCAN tests on four faces of Fe and Ni, work functions were 0.25 to 1.0 eV too low, and Fe's mean surface energy matched measurement; other magnets' are untested."}, "notes": ["The slab was started in the crystal's magnetic order, and no other was tried at the face.", "The surface stress is rough: in our test on one face of a metal, it went from 0.8 to 1.9 N/m with the mesh and the thickness.", "The moments are sizes, for each element's outermost atoms, however deep those lie. Each is within a sphere whose radius is about 0.4 of its atom's shortest bond, so a change in that bond at the face changes the value by that alone.", "The cut leaves half of one plane on each side, and a face that ends in a whole plane can have very different values.", "The slab's two sides differ, so its energy and stress are their means, and any pair of numbers is in the order of the terminations.", "The slab is bare and stoichiometric. A learned potential (PET-OMat) chose its cut and starting positions, from which r²SCAN relaxed it, with its middle held. A reconstruction may have been missed, and no other thickness was tried.", "The values leave out spin–orbit coupling.", "The remaining notes are on the crystal's structure and ground state.", "r²SCAN can give a metal moments that are too large, or that the real one lacks, and can choose the wrong order."], "values": {"mean_surface_energy_J_per_m2": 3.01, "work_function_eV": [4.18, 4.1], "mean_tensile_surface_stress_averaged_over_directions_N_per_m": 2.1, "outer_atoms_move_out_from_slab_middle_A": [{"Ta": -0.21}, {"Ta": -0.21}], "moment_within_spheres_of_topmost_atoms_μB": [{"Fe": 2.8}, {"Fe": 2.8}], "their_moment_within_spheres_in_the_crystal_μB": [{"Fe": 2.32}, {"Fe": 2.32}]}, "structure": {"cell": {"a": 4.891, "c": 26.875}, "sites": [["Ta", "6c", 0, 0, 0.1678], ["Ta", "6c", 0, 0, 0.3482], ["Ta", "6c", 0, 0, 0.452], ["Fe", "3a", 0, 0, 0], ["Fe", "18h", 0.1674, 0.8326, 0.9254]], "relaxed_in": "r²SCAN", "starting_structure": "a calculated one from the Materials Project", "slab": {"atoms": 78, "thickness_A": 12.6, "surface_cell": {"a": 4.89, "b": 18.14, "gamma": 90.0}}}, "ground_state": {"method": "r²SCAN", "program": "dft", "energy_above_hull_meV_per_atom": 0, "magnetic_order": "antiferromagnetic"}, "notes_on_the_results": {"notes": ["The cut breaks 36.1 Ta–Fe (2.72 to 2.93 Å), 16.9 Ta–Ta (2.82 to 3.12 Å) and 11.3 Fe–Fe (2.44 to 2.46 Å) bonds per nm², for the two new faces together.", "Another cut of this face gives 2.95 J/m², as the mean of its two sides."]}, "run_times": {"this_property": ["The learned potential PET-OMat, first guess at the structure, which DFT may not use (26 atoms): 10 s on 4 vCPUs (AMD EPYC).", "The learned potential PET-OMat, screening and relaxations of candidate slabs, 3 runs (at most 96 atoms): from 65 s (1 face) to 2.1 min (5 faces) on 16 vCPUs (AMD EPYC), summing to 4.5 min.", "r²SCAN relaxation in a fixed cell, 6 runs (spin-polarised, cell with vacuum): from 66 s (26 atoms, 64 k-points, 5 steps) to 10 min (78 atoms, 16 k-points, 7 steps) on 16 vCPUs (AMD EPYC), summing to 36 min.", "r²SCAN single point, 9 runs (spin-polarised): from 61 s (26 atoms, 144 k-points, cell with vacuum) to 8.9 min (78 atoms, 36 k-points, cell with vacuum) on 16 vCPUs (AMD EPYC), summing to 41 min.", "Together these used 22 vCPU-hours.", "These runs were for 6 cuts of its faces together."]}}